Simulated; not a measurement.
{"formula": "Y4CCl6", "space_group": "Pbam", "property": "electric field gradients and quadrupole couplings", "method": {"name": "r²SCAN+rVV10", "program": "dft", "known_error": "In our tests on 74 crystals, 83 quadrupole couplings of various elements lay typically 10% from the measured ones, and within 25% four times in five, though small ones can be far off."}, "notes": ["The gradients are for atoms at rest. Vzz is the tensor's principal value of largest size. A coupling is the size of eQVzz/h, for the isotope's tabulated quadrupole moment Q (Stone, IAEA, INDC(NDS)-0833, 2021). A site's number counts its element's sites in the structure's order."], "caution": "Some of these results are doubtful; see the notes after them.", "structure": {"cell": {"a": 12.227, "b": 12.825, "c": 3.749}, "sites": [["Y", "4g", 0.1212, 0.1515, 0], ["Y", "4h", 0.1083, 0.9212, 0.5], ["C", "2a", 0, 0, 0], ["Cl", "4g", 0.2432, 0.826, 0], ["Cl", "4h", 0.0087, 0.2604, 0.5], ["Cl", "4h", 0.2389, 0.5769, 0.5]], "relaxed_in": "r²SCAN+rVV10", "starting_structure": "a guess, made by putting other elements into another crystal's structure, and relaxing or resizing it with learned potentials"}, "values": {"sites": {"Y1": {"Vzz_1e21_V_per_m2": -7.49, "asymmetry": 0.17}, "Y2": {"Vzz_1e21_V_per_m2": 6.32, "asymmetry": 0.03}, "C": {"Vzz_1e21_V_per_m2": -0.15, "asymmetry": 0.13}, "Cl1": {"Vzz_1e21_V_per_m2": 5.04, "asymmetry": 0.96, "Vzz_axis": "towards a neighbouring Y", "isotope": "35Cl", "quadrupole_coupling_size_MHz": 9.96, "highest_NQR_line_MHz": 5.69}, "Cl2": {"Vzz_1e21_V_per_m2": -1.2, "asymmetry": 0.46, "Vzz_axis": "at 80° to its shortest bond (to Y)", "isotope": "35Cl", "quadrupole_coupling_size_MHz": 2.36, "highest_NQR_line_MHz": 1.22}, "Cl3": {"Vzz_1e21_V_per_m2": -1.2, "asymmetry": 0.46, "Vzz_axis": "at 80° to its shortest bond (to Y)", "isotope": "35Cl", "quadrupole_coupling_size_MHz": 2.38, "highest_NQR_line_MHz": 1.23}}}, "ground_state": {"method": "r²SCAN+rVV10", "program": "dft", "energy_above_hull_meV_per_atom": 0, "magnetic_order": "none"}, "notes_on_the_results": {"notes": ["By Löwdin's projections, Cl1's p orbital along the axis of Vzz holds 1.77 electrons, and the two across it 1.86 each on average; Cl2's p orbital along the axis of Vzz holds 1.81 electrons, and the two across it 1.79 each on average; Cl3's p orbital along the axis of Vzz holds 1.81 electrons, and the two across it 1.79 each on average. These counts move charge from anions to cations, so they compare only between sites with like neighbours, and to about 0.03 electron. In our tests an imbalance of under 0.2 electron followed the gradient poorly.", "At Y1, Y2 and C, a coarser mesh of k-points may change the gradient by up to a quarter, or by 0.04 × 10²¹ V/m² where it is small.", "Where the asymmetry is near 1, Vzz's sign and axis say little."]}, "run_times": {"this_property": ["r²SCAN+rVV10 single point with electric field gradients, 2 runs (22 atoms): 18 s (162 k-points) and 22 s (312 k-points) on 16 vCPUs (AMD EPYC).", "r²SCAN+rVV10 single point (22 atoms, 162 k-points): 37 s on 16 vCPUs (Intel Xeon).", "Together these used 21 vCPU-minutes."]}}